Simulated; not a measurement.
{"formula": "AgPtO2", "space_group": "P2/m", "property": "self-trapping of a carrier as a small polaron", "of": {"carrier": "hole"}, "method": {"name": "r²SCAN supercell at one k-point, searched from several distortions in PBEsol, with the carrier's self-interaction avoided by taking its energy from an orbital of the distorted, neutral cell and its forces from a run with a twentieth of it, and corrected for the cell's size", "program": "VASP 6.6.1, with our DFT code for the permittivities, and pydefect 0.10.1 for the correction", "known_error": "In 34 cases in oxides and halides, of which only three were free holes, it agreed with measurement on whether a carrier traps itself."}, "notes": ["Only a few of the crystal's bonds and sites were distorted, so a trap elsewhere isn't ruled out.", "The values leave out spin–orbit coupling.", "The remaining notes are on the crystal's structure and ground state.", "r²SCAN puts Cu's and Ag's filled d levels too high, so such a compound's gap is typically 0.8 to 1.5 eV too narrow, and can close."], "caution": "Some of these results are doubtful; see the notes after them.", "values": {"trapping_energy_eV": 0.0}, "structure": {"cell": {"a": 6.244, "b": 3.091, "c": 6.358, "beta": 117.71}, "sites": [["Ag", "1a", 0, 0, 0], ["Ag", "1c", 0, 0, 0.5], ["Pt", "1d", 0.5, 0, 0], ["Pt", "1h", 0.5, 0.5, 0.5], ["O", "2m", 0.2666, 0, 0.3667], ["O", "2n", 0.4119, 0.5, 0.769]], "relaxed_in": "r²SCAN", "starting_structure": "a calculated one from the Materials Project"}, "ground_state": {"method": "r²SCAN", "program": "our DFT code", "energy_above_hull_meV_per_atom": 23, "magnetic_order": "none"}, "notes_on_the_results": {"notes": ["The supercell has 72 atoms, and its images lie 10.8 Å apart. In that cell, at one mean-value k-point, away from Γ, VASP relaxed four starting distortions with PBEsol, and then with r²SCAN the lowest that stayed localised and the likeliest that didn't. In r²SCAN, at that k-point, the undistorted cell's highest filled orbital is 65% on Pt, 28% on O and 7% on Ag, counting only what lies within spheres about the atoms.", "No self-trapped hole was found. Held on and around one Pt (one with 4 O neighbours), it costs 0.03 eV more than a free hole at the valence-band top, and is on the verge of spreading out. So the trapping energy is given as 0, though that cost is within this method's error. A large polaron, wider than the cell, isn't ruled out.", "A starting distortion around a single atom was calculated for Pt and O, and for no other element. A lower state may have been missed, since the starting structures covered one of the two sites of O. Much of the valence-band top lies on Pt.", "The remaining notes are on the crystal's structure and ground state.", "Learned potentials relaxed some other structures of this formula and put them higher, and DFT didn't calculate them, so one may still be lower."]}, "run_times": {"this_property": ["Our DFT code, r²SCAN single point (8 atoms, 96 k-points): 9 s on 4 vCPUs (Intel Xeon Platinum 8488C).", "Our DFT code, r²SCAN DFPT Γ-point phonons, permittivity and Born charges with their ground state (8 atoms, 200 k-points, further k-points of its own for the field's response): 5 s on one H100 GPU.", "pydefect, finite-size charge corrections, 5 runs: 2 to 3 s each on 4 vCPUs (AMD EPYC), summing to 14 s."]}}